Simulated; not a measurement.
{"formula": "CsBe4(BO3)3", "space_group": "Pnma", "property": "phonon spectrum", "method": {"name": "harmonic phonons by finite displacements in r²SCAN", "program": "The DFT code for the forces and phonopy 4.13 for the interpolation, with our own scripts for the force constants and sums", "known_error": "In our tests of r²SCAN on insulators without moments, the highest optical frequency at Γ, without any longitudinal shift, was typically 1.3% from the measured one (91 crystals) and the entropy at 298 K 1.2% (62), with nine in ten within about 6 and 4%, but one soft polar mode was 30% too low."}, "notes": ["The force constants are from frozen waves at 8 distinct wavevectors, on a superlattice that is at least 12 Å across.", "The LO–TO splitting is from Born charges and ε∞ found by perturbation theory with r²SCAN.", "The optical frequencies at Γ are without the shift of the longitudinal modes.", "The sums over the modes are given whether or not the crystal survives to each temperature, and leave out anharmonicity and thermal expansion.", "An instability between the calculated wavevectors could be missed, as could a weak one to a uniform strain.", "The Debye temperature is that of a Debye spectrum with the same mean frequency, and can lie far from the usual one, which rests on the sound waves.", "The dispersion's lines are in the reciprocal axes of the conventional cell, and run from Γ up to the wave that doubles the primitive cell. A point with * is interpolated, which is least sure for the lowest branches, and can make a real mode imaginary. At ζ = 0 the longitudinal modes have their shift for that direction. Only the lowest and the highest modes are listed, and … stands for the rest.", "Wavevectors q are in the reciprocal axes of the conventional cell.", "The remaining notes are on the crystal's structure and ground state.", "The gap in r²SCAN is typically 20 to 30% too narrow, by our tests."], "structure": {"cell": {"a": 8.386, "b": 13.371, "c": 6.46}, "sites": [["Cs", "4c", 0.0842, 0.25, 0.1584], ["Be", "8d", 0.0628, 0.5586, 0.4122], ["Be", "8d", 0.2257, 0.1423, 0.6434], ["B", "4c", 0.4533, 0.25, 0.8143], ["B", "8d", 0.173, 0.5312, 0.809], ["O", "4c", 0.3042, 0.25, 0.7268], ["O", "8d", 0.0289, 0.1619, 0.6418], ["O", "8d", 0.0526, 0.5336, 0.6606], ["O", "8d", 0.203, 0.6114, 0.927], ["O", "8d", 0.2402, 0.5578, 0.322]], "relaxed_in": "r²SCAN", "starting_structure": "a calculated one from the Materials Project"}, "values": {"has_imaginary_modes": false, "highest_frequency_cm-1": 1499, "optical_frequencies_at_gamma_cm-1": [54, 55, 56, 62, 64, 64, 69, 74, 74, 77, 84, 98, 102, 116, 121, 143, 148, 152, 159, 171, 179, 181, 181, 185, 187, 191, 206, 208, 219, 221, 229, 230, 232, 234, 244, 247, 250, 252, 254, 256, 257, 257, 277, 278, 282, 283, 303, 311, 320, 322, 330, 330, 333, 339, 342, 350, 354, 358, 360, 368, 370, 372, 381, 385, 388, 392, 402, 412, 412, 413, 415, 416, 420, 424, 428, 431, 454, 454, 470, 483, 508, 508, 511, 513, 520, 530, 533, 551, 556, 559, 560, 563, 569, 580, 585, 591, 600, 601, 603, 604, 619, 622, 630, 630, 633, 636, 653, 654, 659, 665, 665, 691, 692, 701, 705, 707, 718, 719, 721, 721, 721, 726, 728, 733, 737, 740, 744, 747, 749, 753, 754, 755, 756, 768, 768, 769, 771, 771, 778, 778, 780, 790, 790, 790, 791, 792, 797, 812, 818, 818, 821, 832, 836, 840, 840, 845, 851, 857, 883, 887, 891, 895, 899, 907, 921, 1011, 1029, 1038, 1043, 1044, 1045, 1054, 1054, 1058, 1058, 1065, 1072, 1204, 1217, 1219, 1223, 1224, 1226, 1282, 1307, 1321, 1322, 1340, 1352, 1361, 1367, 1368, 1369, 1389, 1404, 1416, 1431, 1441, 1447, 1467, 1495], "highest_longitudinal_frequency_at_gamma_cm-1": 1499, "frequencies_at_zone_boundary_cm-1": {"q = (0, 1/2, 0)": [47, 47, 49, 49, 56, 56, 64, 64, 71, 71, 71, 71, 98, 98, 99, 99, 109, 109, 133, 133, 150, 150, 165, 165, 180, 180, 196, 196, 209, 209, 214, 214, 222, 222, 228, 228, 240, 240, 250, 250, 252, 252, 253, 253, 261, 261, 278, 278, 301, 301, 316, 316, 324, 324, 326, 326, 343, 343, 357, 357, 358, 358, 365, 365, 382, 382, 397, 397, 400, 400, 408, 408, 415, 415, 415, 415, 430, 430, 431, 431, 466, 466, 499, 499, 501, 501, 513, 513, 531, 531, 558, 558, 562, 562, 573, 573, 580, 580, 595, 595, 597, 597, 619, 619, 622, 622, 634, 634, 653, 653, 658, 658, 664, 664, 678, 678, 710, 710, 712, 712, 721, 721, 726, 726, 728, 728, 733, 733, 740, 740, 751, 751, 752, 752, 757, 757, 772, 772, 773, 773, 777, 777, 780, 780, 789, 789, 795, 795, 808, 808, 817, 817, 824, 824, 837, 837, 845, 845, 847, 847, 878, 878, 889, 889, 897, 897, 915, 915, 1015, 1015, 1045, 1045, 1049, 1049, 1055, 1055, 1062, 1062, 1063, 1063, 1218, 1218, 1223, 1223, 1225, 1225, 1293, 1293, 1321, 1321, 1358, 1358, 1367, 1367, 1383, 1383, 1399, 1399, 1425, 1425, 1457, 1457, 1494, 1494], "q = (1/2, 0, 0)": [53, 53, 59, 59, 60, 60, 60, 60, 71, 71, 75, 75, 111, 111, 122, 122, 130, 130, 131, 131, 145, 145, 180, 180, 186, 186, 189, 189, 197, 197, 201, 201, 211, 211, 221, 221, 228, 228, 243, 243, 256, 256, 263, 263, 265, 265, 278, 278, 292, 292, 318, 318, 322, 322, 324, 324, 348, 348, 358, 358, 373, 373, 377, 377, 380, 380, 383, 383, 386, 386, 391, 391, 409, 409, 416, 416, 433, 433, 446, 446, 463, 463, 500, 500, 513, 513, 526, 526, 537, 537, 557, 557, 563, 563, 575, 575, 582, 582, 584, 584, 596, 596, 602, 602, 611, 611, 640, 640, 641, 641, 660, 660, 686, 686, 689, 689, 703, 703, 713, 713, 717, 717, 731, 731, 734, 734, 734, 734, 735, 735, 750, 750, 752, 752, 766, 766, 766, 766, 772, 772, 782, 782, 783, 783, 785, 785, 790, 790, 802, 802, 814, 814, 816, 816, 826, 826, 833, 833, 845, 845, 884, 884, 906, 906, 912, 912, 916, 916, 1024, 1024, 1039, 1039, 1042, 1042, 1053, 1053, 1060, 1060, 1071, 1071, 1211, 1211, 1219, 1219, 1254, 1254, 1288, 1288, 1337, 1337, 1345, 1345, 1377, 1377, 1378, 1378, 1403, 1403, 1408, 1408, 1446, 1446, 1477, 1477], "q = (0, 0, 1/2)": [54, 54, 56, 56, 57, 57, 67, 67, 76, 76, 81, 81, 119, 119, 126, 126, 148, 148, 152, 152, 163, 163, 165, 165, 166, 166, 179, 179, 200, 200, 206, 206, 219, 219, 220, 220, 236, 236, 237, 237, 250, 250, 256, 256, 270, 270, 288, 288, 295, 295, 312, 312, 315, 315, 318, 318, 325, 325, 338, 338, 340, 340, 357, 357, 357, 357, 389, 389, 397, 397, 413, 413, 417, 417, 440, 440, 446, 446, 459, 459, 464, 464, 502, 502, 507, 507, 520, 520, 555, 555, 556, 556, 559, 559, 565, 565, 579, 579, 583, 583, 604, 604, 618, 618, 626, 626, 626, 626, 641, 641, 661, 661, 672, 672, 683, 683, 703, 703, 704, 704, 716, 716, 717, 717, 727, 727, 739, 739, 739, 739, 749, 749, 752, 752, 762, 762, 763, 763, 775, 775, 779, 779, 784, 784, 792, 792, 793, 793, 800, 800, 808, 808, 841, 841, 843, 843, 847, 847, 860, 860, 867, 867, 880, 880, 917, 917, 921, 921, 1024, 1024, 1045, 1045, 1051, 1051, 1053, 1053, 1056, 1056, 1074, 1074, 1200, 1200, 1206, 1206, 1260, 1260, 1275, 1275, 1330, 1330, 1339, 1339, 1366, 1366, 1372, 1372, 1400, 1400, 1434, 1434, 1459, 1459, 1464, 1464], "q = (0, 1/2, 1/2)": [54, 54, 56, 56, 58, 58, 67, 67, 76, 76, 81, 81, 96, 96, 121, 121, 150, 150, 152, 152, 160, 160, 166, 166, 186, 186, 193, 193, 203, 203, 203, 203, 208, 208, 229, 229, 230, 230, 236, 236, 254, 254, 266, 266, 270, 270, 281, 281, 294, 294, 294, 294, 312, 312, 327, 327, 331, 331, 334, 334, 341, 341, 354, 354, 366, 366, 384, 384, 389, 389, 417, 417, 421, 421, 440, 440, 440, 440, 463, 463, 468, 468, 494, 494, 518, 518, 522, 522, 540, 540, 561, 561, 561, 561, 566, 566, 576, 576, 585, 585, 599, 599, 619, 619, 622, 622, 636, 636, 641, 641, 660, 660, 668, 668, 689, 689, 696, 696, 705, 705, 717, 717, 720, 720, 727, 727, 730, 730, 744, 744, 746, 746, 753, 753, 758, 758, 769, 769, 771, 771, 783, 783, 783, 783, 787, 787, 796, 796, 804, 804, 805, 805, 839, 839, 842, 842, 849, 849, 861, 861, 869, 869, 879, 879, 911, 911, 924, 924, 1019, 1019, 1050, 1050, 1052, 1052, 1055, 1055, 1060, 1060, 1068, 1068, 1200, 1200, 1206, 1206, 1259, 1259, 1278, 1278, 1328, 1328, 1341, 1341, 1363, 1363, 1374, 1374, 1402, 1402, 1433, 1433, 1458, 1458, 1465, 1465], "q = (1/2, 0, 1/2)": [56, 56, 58, 58, 60, 60, 61, 61, 76, 76, 80, 80, 106, 106, 122, 122, 135, 135, 148, 148, 168, 168, 169, 169, 180, 180, 187, 187, 194, 194, 202, 202, 221, 221, 221, 221, 238, 238, 244, 244, 249, 249, 268, 268, 277, 277, 279, 279, 298, 298, 306, 306, 308, 308, 319, 319, 329, 329, 332, 332, 346, 346, 355, 355, 372, 372, 376, 376, 398, 398, 411, 411, 421, 421, 423, 423, 437, 437, 445, 445, 472, 472, 501, 501, 536, 536, 536, 536, 540, 540, 545, 545, 572, 572, 575, 575, 577, 577, 589, 589, 590, 590, 601, 601, 608, 608, 617, 617, 640, 640, 663, 663, 678, 678, 699, 699, 714, 714, 715, 715, 716, 716, 727, 727, 730, 730, 730, 730, 733, 733, 747, 747, 753, 753, 759, 759, 766, 766, 768, 768, 783, 783, 784, 784, 791, 791, 796, 796, 807, 807, 817, 817, 825, 825, 827, 827, 836, 836, 844, 844, 870, 870, 897, 897, 911, 911, 919, 919, 1028, 1028, 1042, 1042, 1046, 1046, 1055, 1055, 1070, 1070, 1071, 1071, 1207, 1207, 1214, 1214, 1256, 1256, 1272, 1272, 1342, 1342, 1349, 1349, 1350, 1350, 1359, 1359, 1418, 1418, 1432, 1432, 1456, 1456, 1457, 1457], "q = (1/2, 1/2, 0)": [57, 57, 57, 57, 59, 59, 59, 59, 72, 72, 72, 72, 113, 113, 113, 113, 134, 134, 134, 134, 159, 159, 159, 159, 195, 195, 195, 195, 204, 204, 204, 204, 212, 212, 212, 212, 235, 235, 235, 235, 259, 259, 259, 259, 268, 268, 268, 268, 308, 308, 308, 308, 328, 328, 328, 328, 345, 345, 345, 345, 366, 366, 366, 366, 384, 384, 384, 384, 392, 392, 392, 392, 417, 417, 417, 417, 442, 442, 442, 442, 484, 484, 484, 484, 513, 513, 513, 513, 549, 549, 549, 549, 571, 571, 571, 571, 585, 585, 585, 585, 596, 596, 596, 596, 620, 620, 620, 620, 656, 656, 656, 656, 686, 686, 686, 686, 713, 713, 713, 713, 724, 724, 724, 724, 731, 731, 731, 731, 738, 738, 738, 738, 763, 763, 763, 763, 769, 769, 769, 769, 784, 784, 784, 784, 788, 788, 788, 788, 810, 810, 810, 810, 822, 822, 822, 822, 834, 834, 834, 834, 900, 900, 900, 900, 912, 912, 912, 912, 1027, 1027, 1027, 1027, 1053, 1053, 1053, 1053, 1064, 1064, 1064, 1064, 1215, 1215, 1215, 1215, 1268, 1268, 1268, 1268, 1339, 1339, 1339, 1339, 1387, 1387, 1387, 1387, 1398, 1398, 1398, 1398, 1465, 1465, 1465, 1465], "q = (1/2, 1/2, 1/2)": [57, 57, 57, 57, 61, 61, 61, 61, 78, 78, 78, 78, 115, 115, 115, 115, 141, 141, 141, 141, 154, 154, 154, 154, 178, 178, 178, 178, 217, 217, 217, 217, 227, 227, 227, 227, 246, 246, 246, 246, 257, 257, 257, 257, 277, 277, 277, 277, 291, 291, 291, 291, 318, 318, 318, 318, 326, 326, 326, 326, 354, 354, 354, 354, 374, 374, 374, 374, 399, 399, 399, 399, 423, 423, 423, 423, 447, 447, 447, 447, 486, 486, 486, 486, 535, 535, 535, 535, 543, 543, 543, 543, 574, 574, 574, 574, 582, 582, 582, 582, 600, 600, 600, 600, 606, 606, 606, 606, 658, 658, 658, 658, 686, 686, 686, 686, 708, 708, 708, 708, 726, 726, 726, 726, 729, 729, 729, 729, 742, 742, 742, 742, 758, 758, 758, 758, 764, 764, 764, 764, 785, 785, 785, 785, 797, 797, 797, 797, 809, 809, 809, 809, 821, 821, 821, 821, 843, 843, 843, 843, 884, 884, 884, 884, 916, 916, 916, 916, 1030, 1030, 1030, 1030, 1061, 1061, 1061, 1061, 1065, 1065, 1065, 1065, 1210, 1210, 1210, 1210, 1264, 1264, 1264, 1264, 1345, 1345, 1345, 1345, 1356, 1356, 1356, 1356, 1425, 1425, 1425, 1425, 1457, 1457, 1457, 1457]}, "dispersion_cm-1": {"(ζ, 0, 0)": {"ζ = 0": [0, 0, 0, 54, 55, 56, 62, 64, 66, 69, 74, 74, 77, 89, 98, 102, 116, "…", 1431, 1441, 1447, 1467, 1499], "ζ = 1/4*": [42, 43, 50, 54, 57, 58, 61, 63, 68, 70, 74, 76, 88, 103, 103, "…", 1421, 1442, 1448, 1469, 1490], "ζ = 1/2": [53, 53, 59, 59, 59, 59, 60, 60, 71, 71, 75, 75, 111, 111, 122, 122, 130, 130, 131, 131, 145, 145, 180, 180, 186, 186, 189, 189, 197, 197, "…", 1378, 1378, 1403, 1403, 1408, 1408, 1446, 1446, 1477, 1477]}, "(0, ζ, 0)": {"ζ = 0": [0, 0, 0, 54, 55, 56, 62, 64, 64, 69, 74, 77, 84, 84, 98, 102, 116, "…", 1431, 1441, 1467, 1493, 1495], "ζ = 1/4*": [26, 31, 46, 54, 54, 56, 60, 64, 66, 70, 73, 74, 86, 88, 97, 100, "…", 1429, 1447, 1464, 1493, 1495], "ζ = 1/2": [47, 47, 49, 49, 56, 56, 63, 63, 71, 71, 71, 71, 98, 98, 99, 99, 109, 109, 133, 133, 150, 150, 165, 165, 180, 180, 196, 196, 209, 209, "…", 1383, 1383, 1399, 1399, 1425, 1425, 1457, 1457, 1494, 1494]}, "(0, 0, ζ)": {"ζ = 0": [0, 0, 0, 54, 55, 56, 62, 64, 64, 71, 74, 74, 77, 84, 102, 104, 116, "…", 1438, 1441, 1447, 1467, 1495], "ζ = 1/4*": [44, 47, 55, 55, 56, 57, 61, 64, 68, 71, 75, 78, 87, 96, 105, "…", 1446, 1450, 1456, 1461, 1478], "ζ = 1/2": [54, 54, 56, 56, 57, 57, 67, 67, 76, 76, 81, 81, 119, 119, 126, 126, 148, 148, 152, 152, 163, 163, 165, 165, 166, 166, 179, 179, 200, 200, "…", 1372, 1372, 1400, 1400, 1434, 1434, 1459, 1459, 1464, 1464]}}, "density_of_states": {"bin_width_cm-1": 100, "percent_of_modes": [6, 8, 10, 10, 6, 9, 7, 16, 8, 2, 6, 0, 4, 4, 4]}, "mean_frequency_cm-1": 622, "mean_frequency_by_element_cm-1": {"Cs": 67, "Be": 685, "B": 927, "O": 553}, "debye_temperature_of_the_mean_frequency_K": 1192, "widest_gap_cm-1": 126, "branch_groups": [{"branches": 168, "range_cm-1": [0, 936], "kinetic_energy_percent": {"O": 55, "Be": 27, "B": 11}}, {"branches": 12, "range_cm-1": [1011, 1074], "kinetic_energy_percent": {"O": 76, "Be": 21}}, {"branches": 8, "range_cm-1": [1200, 1307], "kinetic_energy_percent": {"B": 70, "O": 27}}, {"branches": 16, "range_cm-1": [1321, 1499], "kinetic_energy_percent": {"B": 70, "O": 29}}], "zero_point_energy_meV_per_atom": 115.6, "vibrational_free_energy_meV_per_atom": {"50 K": 115, "100 K": 114, "200 K": 109, "298 K": 99, "600 K": 41, "1000 K": -84}, "vibrational_entropy_J_per_K_mol_atoms": {"50 K": 1.0, "100 K": 3.1, "200 K": 7.7, "298 K": 12.2, "600 K": 24.1, "1000 K": 35.2}, "isochoric_heat_capacity_J_per_K_mol_atoms": {"50 K": 1.8, "100 K": 4.4, "200 K": 9.4, "298 K": 13.5, "600 K": 20.1, "1000 K": 22.9}, "isochoric_specific_heat_at_298_K_J_per_g_K": 0.663, "mean_on_site_force_constant_N_per_m": {"Cs": 41, "Be": 274, "B": 663, "O": 399}, "rms_displacement_along_one_axis_at_298_K_Å": {"Cs": 0.118, "Be": 0.076, "B": 0.072, "O": 0.082}, "rms_displacement_along_one_axis_at_0_K_Å": {"Cs": 0.045, "Be": 0.058, "B": 0.051, "O": 0.055}, "rms_displacement_by_axis_at_298_K_Å": {"Cs": {"a": 0.117, "b": 0.129, "c": 0.109}, "Be": {"a": 0.073, "b": 0.072, "c": 0.084}, "B": {"a": 0.071, "b": 0.068, "c": 0.077}, "O": {"a": 0.08, "b": 0.073, "c": 0.094}}}, "ground_state": {"method": "r²SCAN", "program": "dft", "energy_above_hull_meV_per_atom": 0, "magnetic_order": "none"}, "notes_on_the_results": {"notes": ["The zone's boundary is listed only where a wave doubles the cell. The softest mode there has 65% of its kinetic energy on Cs and 24% on O, and moves the atoms mostly along c. Cs moves furthest."]}, "run_times": {"this_property": ["r²SCAN single point, 240 runs: from 16 s (68 atoms, 32 k-points) to 2.1 min (136 atoms, 16 k-points) on 16 vCPUs, summing to 4.0 h.", "r²SCAN DFPT permittivity and Born charges with their ground state (68 atoms, 18 k-points, further k-points of its own for the field's response): 38 s on 16 vCPUs (Intel Xeon).", "phonopy, phonon spectrum and thermal properties from given force constants (68 atoms): 16 s on 4 vCPUs (AMD EPYC).", "phonopy, phonon density of states from given force constants (68 atoms): 5 s on 4 vCPUs (AMD EPYC).", "phonopy, phonon dispersion from given force constants (68 atoms): 3 s on 4 vCPUs (AMD EPYC).", "Together these used 65 vCPU-hours."]}}